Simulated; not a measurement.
{"defect": "a vacancy of O", "passivant": "F", "place": "0.8 Å into the amorphous Al₂O₃ from interface 1, the Si face, (0001), of 4H-SiC under Al₂O₃", "stack": "Al₂O₃ on 4H-SiC(0001)", "series": ["the passivants of one O vacancy (at O156, a vacancy of O) in a stack of Al₂O₃ on 4H-SiC(0001), by the passivant"], "model": "The clean cell has 285 atoms and is 11.1 × 11.1 Å in the plane. It repeats 12 Å of 4H-SiC and 12 Å of amorphous Al₂O₃, with no vacuum. The cell is a periodic stack of 12 Å of 4H-SiC(0001), at its own r²SCAN lattice in the plane, and 12 Å of amorphous Al₂O₃, of about 3.1 g/cm³. The channel's two faces have 13 Si–O, 7 C–Al, 6 C–O, 2 C–H and 2 Si–H bonds. The film has just enough oxygen to close every shell. The learned potentials NEP89 and PET-MAD melted the film and cooled it over about 90 ps, with restraints that kept the faces' chosen bonds, the layers and a small dipole, and kept it from crystallising. It was chosen from several such quenches for a clean gap and a weak field in the channel, in r²SCAN. r²SCAN made and undid 12 defects in it, to let it settle, and relaxed its atoms and its period. A real interface has many local structures, and this is only one model. The disorder of so small a cell leaves a built-in field of about 0.9 V/nm in the film, in HSE06, which shifts its levels with depth.", "method": "Plane-wave PAW DFT in our DFT code, with waves that fade out about a cutoff of 510 eV and end at 561, the one k-point (¼, ¼, ¼) and 0.01 eV of Gaussian smearing. The meta-GGA r²SCAN and the screened hybrid HSE06 each relaxed all the atoms, at a fixed lattice. The learned potential PET-MAD, which knows no charge, relaxed 46 starts of the bare defect and 46 with the passivant, and proposed their forms. Rough neutral single points, and then the relaxed states' orbitals, suggested which charges could be stable with the Fermi level between about -1.6 and 3.8 eV on HSE06's scale below. No charge past ±4 was tried, nor past ±2 in a cell that differs from the clean one only by an O atom or an added H. r²SCAN relaxed the likeliest forms, and any that were built by rule, with the charge +2, +1 or 0 when bare and +1, 0 or −1 with the passivant. In each charge that the bare defect or the passivated one held, it also relaxed any new form among the lowest two that another learned potential found from those forms and 32 or more distortions. For the bare and the passivated defect that search had two rounds, whose starts and forms are counted together, repeats included. The second had more and other distortions, and handed up to twice as many forms to r²SCAN. HSE06 relaxed the lowest of them, and further starts. Each charge's lowest state was then solved again with a free spin and a search for lower electronic states. A charge counts only if it stays at the defect, and its periodic images are removed by this study's own solution of Komsa and Pasquarello's model for layered dielectrics. The single points are only of the charges that HSE06 holds. So small a cell can't show a shallow level. A layer's band edges are calculated apart, in the same functional on a k-mesh, and lined up by the potential at its inner atoms. They are the bulk material's, and lack a thin layer's confinement, though a monolayer's are those of the lone sheet. A crystal's have r²SCAN's shift from spin–orbit coupling, which nothing else has, and a glass's lie in the tails of its bands. No energy has vibrations or temperature.", "known_errors": "Against 10 measured activation energies of H₂'s reaction with dangling bonds and of the H's loss, with zero-point terms, HSE06 was 0.35 eV off on average (16% of their size). That missed our marks, but beat predicting no change between like cases. The others' mean misses were: HISS 0.36 eV (17%), r²SCAN 0.39 eV (18%). At the Si and Ge of a channel, its barriers counted from H₂ in the gas were on average 0.33 eV too low (21%), and its energies to free an H atom 0.48 eV too high (18%). Some of the measured barriers count from H₂ dissolved in the oxide, which could move that first error by 0.1 eV (6%) either way. Those are all in Si, SiGe, SiC or SiO₂, and no other material's, passivant's or step's energy was checked. r²SCAN's anharmonic X–H stretches were on average 2.6% from 12 measured ones, some of them on free surfaces. That failed our check, as it did no better between like cases than predicting no change. Against 10 measured levels of dangling bonds at Si and SiC under SiO₂, HSE06 was 0.58 eV off on average (28% of the gap). That failed our check, as it did no better between like cases than predicting no change. On Si its +1/0 levels were on average 0.31 eV too low (28%), and its 0/−1 levels 0.13 eV too high (12%). On SiC those of a C adatom over a second-layer C, which may not be the measured centre, were 2.01 eV too high (62%). On the hollow site, which was tried afterwards, its +1/0 level was 0.43 eV too low (13%), and its 0/−1 level 0.92 eV too high (28%). Against 46 measured levels of main-group defects in bulk crystals, placed in the middle of such stacks' channels, HSE06 gave a value for 43, and was 0.13 eV off on average (7% of the gap). That missed our marks, but beat predicting no change between like cases. Against 24 measured levels of transition metals placed likewise, HSE06 was 0.18 eV off on average (13% of the gap). That passed our check. Against 9 measured levels in insulators, which are less surely assigned, HSE06 gave a value for 7, and was 0.54 eV off on average (8% of the insulator's calculated gap), mostly too low. That missed our marks, but beat predicting no change between like cases. Against 36 measured valence offsets at insulators, HSE06 was 0.73 eV off on average (36% of their size), mostly too low. That missed our marks, but beat predicting no change between like cases. HSE06's isotropic hyperfine couplings were a median of 22% from 9 measured ones. That missed our marks, but beat predicting no change between like cases. This stack's HSE06 barrier for holes from 4H-SiC into amorphous Al₂O₃, at its (0001) face, is 0.25 eV (14%) under one laboratory's measurement. This stack's HSE06 barrier for electrons from 4H-SiC into amorphous Al₂O₃, at its (0001) face, is 0.89 eV (57%) under one laboratory's measurement. A 4×4 k-mesh moved r²SCAN's formation energies of seven defects by up to 0.03 eV (about 1%) in a stack on Si that is 12 Å wide, and a Si vacancy's by 0.18 eV (about 5%) in one of 11 Å. The search for forms had one round unless the method says two, and it can miss a lower one, above all in a glass. After one round, a harder search put some charge over 0.1 eV lower in r²SCAN in 18 of 70 random defects, by 0.55 eV on average (19% of those formation energies) and up to 1.3. After two, a third round did so in 8 of 50 others, by 0.47 eV on average (23% of those formation energies) and up to 1.0. A state with fewer than two unpaired electrons had our DFT code's light search for lower electronic states, and its standard one lowered none of 180 such states. In 139 defects, VASP's r²SCAN levels on the same structures differed by 0.02 eV on average (0.8% of the first layer's HSE06 gap). In 73 cases drawn at random, a wider search from another seed found a passivated form over 0.1 eV lower in r²SCAN for 21, by up to 3.44 eV (74% of its binding energy). In 69 cases, VASP's r²SCAN binding energy on the same structures differed by 0.03 eV on average (0.5%).", "notes": ["The lone interstitial: In HSE06's charge −1 it brings the new bonds Al222–F286 and Al263–F286.", "Bare: In HSE06 these atoms have left their sites in the clean stack, by up to 1.7 Å: in charge 0, Al197. The energies and levels of such a charge include that rearrangement.", "Bare: No vacancy was annealed. An ionic glass can close up around an ionised one, so charge +2 may reach lower forms, which would raise its levels. In two bulk cells of amorphous IGZO, anneals gained 0.5 to 0.9 eV, though much of that may have been the glass's own ageing.", "Bare: The defect may have further levels in its own layer's wider gap, since a charge whose orbital lies in the bands of 4H-SiC can't be kept on it here.", "With the passivant: In HSE06 these atoms have left their sites in the clean stack, by up to 2.2 Å: in charge 0, Al197; in charge −1, O159 and Al197. The energies and levels of such a charge include that rearrangement.", "With the passivant: The defect may have further levels in its own layer's wider gap, since a charge whose orbital lies in the bands of 4H-SiC can't be kept on it here.", "With the passivant: A level within about 1 eV of an edge of amorphous Al₂O₃ may be that of a carrier which the glass traps by itself, beside the defect.", "With the passivant: At a level outside the gap of 4H-SiC, one of the two charges would in time give its carrier to those bands. It stays at the defect here, since this thin cell's gap is wider or its own atoms hold it."], "conventions": "Edges, levels and orbitals count from each functional's own valence edge of 4H-SiC, where that layer comes nearest to the bare defect, though a lone interstitial inside that layer counts from the edge at its own place. A built-in field makes that edge vary with depth, which moves any energy that changes the charge. A binding energy is what it takes to remove the passivant, and a reaction energy is negative where passivation gives energy off. An energy at an edge or at mid-gap has the Fermi level there in 4H-SiC, and each defect in its lowest held charge. Atoms keep their numbers in the clean stack, added ones follow those, and z runs across the layers. Each near atom is at its periodic image nearest the defect, so a bond may cross the cell's edge. An IAO charge is an atom's charge in our DFT code's intrinsic atomic orbitals.", "band_edges_eV": {"HSE06": {"4H-SiC": {"valence": 0.0, "conduction": 3.13}, "amorphous Al₂O₃": {"valence": -1.69, "conduction": 3.75}}, "HISS": {"4H-SiC": {"valence": 0.0, "conduction": 3.67}, "amorphous Al₂O₃": {"valence": -2.01, "conduction": 4.5}}, "TASK": {"4H-SiC": {"valence": 0.0, "conduction": 2.96}, "amorphous Al₂O₃": {"valence": -1.47, "conduction": 4.65}}, "r²SCAN": {"4H-SiC": {"valence": 0.0, "conduction": 2.6}, "amorphous Al₂O₃": {"valence": -1.29, "conduction": 3.08}}, "G₀W₀ from HSE06, in the bulk crystal, on HSE06's scale, with no like correction to the defect's levels": {"known_error": "G₀W₀'s edges aren't shown to be better than the hybrids'. It has no vertex terms or vibrations, its gap of Si is 1.41 eV, or 26% over the 1.12 measured at room temperature, and a start from r²SCAN made seven crystals' gaps 6 to 15% narrower.", "4H-SiC": {"valence": -0.68, "conduction": 3.01}}}, "binding_energy_eV": {"against a free F atom": {"with both in charge +1": {"HSE06": 6.69, "HISS": 6.86, "r²SCAN": 6.93}, "with both in charge 0": {"HSE06": 4.09, "HISS": 4.28, "r²SCAN": 4.43}, "at the valence edge": {"HSE06": 5.48, "HISS": 5.29, "r²SCAN": 6.27}, "at mid-gap": {"HSE06": 6.16, "HISS": 6.43, "r²SCAN": 6.3}, "at the conduction edge": {"HSE06": 4.97, "HISS": 5.35, "r²SCAN": 5.03}}, "against interstitial F, as found at one place 2.8 Å into the amorphous Al₂O₃": {"at the valence edge, where HSE06 gives that the charge −1": {"HSE06": 2.62, "r²SCAN": 2.68}, "at mid-gap, where HSE06 gives that the charge −1": {"HSE06": 1.74, "r²SCAN": 1.42}, "at the conduction edge, where HSE06 gives that the charge −1": {"HSE06": -1.02, "r²SCAN": -1.15}}}, "reaction_energy_at_mid-gap_eV": {"exchanging atoms with F₂ molecules": {"HSE06": -5.39, "HISS": -5.78, "r²SCAN": -5.45}, "from HF, giving off 1/2 H₂": {"HSE06": -2.48, "HISS": -2.74, "r²SCAN": -2.63}}, "effect on the gap of 4H-SiC": {"bare, it has a deep level in the gap; with the passivant, it has a deep level in the gap": ["HSE06", "HISS", "r²SCAN"], "bare, it has a deep level in the gap; with the passivant, it has the charge +1 across the gap, as a fixed charge or an ionised donor": ["TASK"]}, "lowest_held_charges_as_the_Fermi_level_rises_through_that_gap": {"bare": {"HSE06": ["+2", "0"], "HISS": ["+2", "0"], "TASK": ["+2", "+1", "0"], "r²SCAN": ["+2", "+1", "0"]}, "passivated": {"HSE06": ["+1", "−1"], "HISS": ["+1", "−1"], "TASK": ["+1"], "r²SCAN": ["+1", "−1"]}}, "charge_transition_levels_eV": {"bare": {"+2/+1, which are never the lowest together in HSE06": {"HSE06": 1.21, "HISS": 1.58, "TASK": 0.69, "r²SCAN": 0.66}, "+2/0": {"HSE06": 1.13, "HISS": 1.49, "TASK": 0.71, "r²SCAN": 0.67}, "+1/0, which are never the lowest together in HSE06": {"HSE06": 1.04, "HISS": 1.4, "TASK": 0.73, "r²SCAN": 0.68}}, "passivated": {"+1/0, which are never the lowest together in HSE06": {"HSE06": 3.64, "HISS": 3.99, "TASK": 3.74, "r²SCAN": 3.17}, "+1/−1": {"HSE06": 2.95, "HISS": 3.3, "TASK": 3.07, "r²SCAN": 2.59}, "0/−1, which are never the lowest together in HSE06": {"HSE06": 2.26, "HISS": 2.61, "TASK": 2.39, "r²SCAN": 2.0}}}, "agreement_of_the_functionals": {"spread_of_the_binding_energy_at_mid-gap": "0.27 eV, or 4% of HSE06's binding energy", "all_give_the_reaction_with_the_elements_one_sign": true}, "bare_at_mid-gap_in_HSE06": [{"charge": "0", "net_spin_moment_mu_B": 0, "atoms": [{"atom": "Si141", "bonds_angstrom": {"C132": 1.906, "C125": 1.908, "C129": 1.92, "Al197": 2.575}, "bond_angles_degrees": [78.0, 104.5, 107.2, 107.9, 125.0, 126.5], "iao_charge": 0.64, "iao_charge_in_the_clean_stack": 1.28}, {"atom": "Al197", "bonds_angstrom": {"O159": 1.764, "O211": 1.834, "O162": 1.881, "Si141": 2.575}, "bond_angles_degrees": [94.6, 96.9, 97.9, 106.9, 115.1, 138.0], "iao_charge": 1.05, "iao_charge_in_the_clean_stack": 1.3}, {"atom": "O152", "bonds_angstrom": {"Si137": 1.614, "Al268": 1.787}, "bond_angles_degrees": [132.4], "iao_charge": -0.92, "iao_charge_in_the_clean_stack": -0.85}, {"atom": "O159", "bonds_angstrom": {"Si144": 1.633, "Al197": 1.764}, "bond_angles_degrees": [114.4], "iao_charge": -0.9, "iao_charge_in_the_clean_stack": -0.86}, {"atom": "Al221", "bonds_angstrom": {"O223": 1.836, "O238": 1.851, "O154": 1.853, "O199": 1.952, "O155": 1.998}, "iao_charge": 1.3, "iao_charge_in_the_clean_stack": 1.28}, {"atom": "O238", "bonds_angstrom": {"Al281": 1.825, "Al273": 1.832, "Al221": 1.851}, "bond_angles_degrees": [105.1, 115.9, 123.5], "iao_charge": -0.88, "iao_charge_in_the_clean_stack": -0.85}], "distances_across_the_defect_angstrom": {"Si141–Al197": 2.57}, "new_bonds_angstrom": {"Si141–Al197": 2.57, "O162–Al197": 1.88}, "broken_bonds_angstrom": {"O152–Al197": 3.65, "O159–Al221": 2.75, "Al197–O238": 3.37}, "largest_move_of_a_host_atom_angstrom": {"within 5 Å": 1.68, "beyond": 0.35}, "localised_orbitals": [{"eV": -0.16, "spin": "both", "filling": 1.0, "share_on_the_near_atoms": 0.72, "largest_shares": {"Si141": 0.25, "Al197": 0.17, "C132": 0.1, "C125": 0.04}}], "included_correction_for_periodic_images_eV": 0.0}], "passivated_in_HSE06": [{"charge": "+1", "net_spin_moment_mu_B": 0, "atoms": [{"atom": "F286", "bonds_angstrom": {"Si141": 1.716, "Al197": 2.08}, "bond_angles_degrees": [127.2], "iao_charge": -0.46}], "new_bonds_angstrom": {"Si141–F286": 1.72, "Al197–F286": 2.08}, "largest_move_of_a_host_atom_angstrom": {"within 5 Å": 0.22, "beyond": 0.12}, "included_correction_for_periodic_images_eV": 0.11, "near_atoms_angstrom": {"F286": [-0.24, -0.18, 0.05], "Si141": [-0.01, -0.12, -1.65], "Al197": [-1.96, -0.73, 1.07], "Al248": [0.5, 2.14, 1.38], "O285": [1.45, 0.68, 2.1], "C125": [-1.25, 1.16, -2.15], "C129": [1.7, 0.4, -2.13], "O152": [-2.72, 0.72, 0.19], "C132": [-0.42, -1.84, -2.12], "O160": [1.97, 2.05, 0.11], "O157": [-0.79, 2.8, 0.14], "O211": [-0.92, -0.97, 2.62], "O278": [-1.26, 1.65, 2.2], "O165": [3.03, -0.72, 0.08], "O159": [-2.22, -2.22, 0.13], "O162": [0.89, -3.18, 0.13], "Si137": [-2.94, 0.66, -1.49]}}, {"charge": "0", "net_spin_moment_mu_B": 1, "atoms": [{"atom": "F286", "bonds_angstrom": {"Si141": 1.637}, "iao_charge": -0.49}, {"atom": "Al197", "bonds_angstrom": {"O159": 1.737, "O162": 1.833, "O211": 1.852}, "bond_angles_degrees": [104.8, 114.9, 126.3], "iao_charge": 1.02, "iao_charge_in_the_clean_stack": 1.3}, {"atom": "O152", "bonds_angstrom": {"Si137": 1.607, "Al268": 1.781}, "bond_angles_degrees": [133.7], "iao_charge": -0.92, "iao_charge_in_the_clean_stack": -0.85}, {"atom": "O159", "bonds_angstrom": {"Si144": 1.62, "Al197": 1.737}, "bond_angles_degrees": [135.2], "iao_charge": -0.9, "iao_charge_in_the_clean_stack": -0.86}, {"atom": "Al221", "bonds_angstrom": {"O223": 1.836, "O154": 1.837, "O238": 1.847, "O199": 1.95, "O155": 2.029}, "iao_charge": 1.29, "iao_charge_in_the_clean_stack": 1.28}, {"atom": "O238", "bonds_angstrom": {"Al273": 1.826, "Al221": 1.847, "Al281": 1.849}, "bond_angles_degrees": [105.5, 115.8, 122.4], "iao_charge": -0.88, "iao_charge_in_the_clean_stack": -0.85}], "new_bonds_angstrom": {"Si141–F286": 1.64, "O162–Al197": 1.83}, "broken_bonds_angstrom": {"O152–Al197": 4.42, "O159–Al221": 2.7, "Al197–O238": 3.12}, "largest_move_of_a_host_atom_angstrom": {"within 5 Å": 2.24, "beyond": 0.38}, "hirshfeld_spins": {"Al197": 0.46, "Al281": 0.08, "O211": 0.08}, "hyperfine_couplings_MHz": [{"atom": "Al197", "isotope": "Al-27", "isotropic": 1044.2, "principal_values": [1011.0, 1012.4, 1109.3]}, {"atom": "O211", "isotope": "O-17", "isotropic": -148.5, "principal_values": [-169.0, -139.2, -137.5]}, {"atom": "O162", "isotope": "O-17", "isotropic": -78.3, "principal_values": [-87.3, -74.0, -73.6]}, {"atom": "O159", "isotope": "O-17", "isotropic": -68.7, "principal_values": [-77.6, -64.4, -64.0]}], "localised_orbitals": [{"eV": 1.72, "spin": "up", "filling": 1.0, "share_on_the_near_atoms": 0.65, "largest_shares": {"Al197": 0.46, "O211": 0.09}}], "included_correction_for_periodic_images_eV": -0.01}, {"charge": "−1", "net_spin_moment_mu_B": 0, "atoms": [{"atom": "F286", "bonds_angstrom": {"Si141": 1.626}, "iao_charge": -0.49}, {"atom": "Si144", "bonds_angstrom": {"C132": 1.903, "C128": 1.917, "C127": 1.954, "Al197": 2.487}, "bond_angles_degrees": [82.7, 105.4, 106.6, 109.1, 122.9, 124.9], "iao_charge": 0.62, "iao_charge_in_the_clean_stack": 1.27}, {"atom": "O159", "bonds_angstrom": {"Al221": 1.767, "Al281": 1.788, "Al197": 1.846}, "bond_angles_degrees": [98.2, 102.0, 114.3], "iao_charge": -0.92, "iao_charge_in_the_clean_stack": -0.86}, {"atom": "O154", "bonds_angstrom": {"Si139": 1.631, "Al221": 1.743}, "bond_angles_degrees": [134.8], "iao_charge": -0.89, "iao_charge_in_the_clean_stack": -0.85}, {"atom": "Al274", "bonds_angstrom": {"O199": 1.754, "O189": 1.779, "O257": 1.79, "O153": 1.855}, "bond_angles_degrees": [83.8, 94.9, 101.5, 106.8, 113.1, 148.8], "iao_charge": 1.39, "iao_charge_in_the_clean_stack": 1.34}, {"atom": "O155", "bonds_angstrom": {"Si140": 1.668, "Al197": 1.907}, "bond_angles_degrees": [116.3], "iao_charge": -0.88, "iao_charge_in_the_clean_stack": -0.86}, {"atom": "Al217", "bonds_angstrom": {"O205": 1.767, "O191": 1.831, "O223": 1.892, "O164": 1.898, "O165": 2.063}, "iao_charge": 1.3, "iao_charge_in_the_clean_stack": 1.27}, {"atom": "Al221", "bonds_angstrom": {"O154": 1.743, "O159": 1.767, "O199": 1.801, "O223": 1.83}, "bond_angles_degrees": [87.3, 88.7, 112.4, 115.5, 118.6, 122.1], "iao_charge": 1.33, "iao_charge_in_the_clean_stack": 1.28}], "new_bonds_angstrom": {"Si141–F286": 1.63, "Si144–Al197": 2.49, "O155–Al197": 1.91, "O159–Al281": 1.79, "O211–Al253": 1.91, "Al234–O242": 1.89, "O250–Al277": 2.21}, "broken_bonds_angstrom": {"Si144–O159": 3.13, "O154–Al274": 2.49, "O155–Al217": 2.66, "O155–Al221": 2.46, "Al197–O211": 3.24, "Al221–O238": 3.18, "O242–Al281": 2.58}, "largest_move_of_a_host_atom_angstrom": {"within 5 Å": 1.57, "beyond": 0.65}, "localised_orbitals": [{"eV": 0.61, "spin": "both", "filling": 1.0, "share_on_the_near_atoms": 0.58, "largest_shares": {"Si144": 0.33, "Al197": 0.16, "C128": 0.1, "O159": 0.07}}], "included_correction_for_periodic_images_eV": 0.01}], "higher_forms_with_the_passivant": {"charge +1": {"r²SCAN": [{"eV_higher": 0.37, "net_spin_moment_mu_B": 0, "new_bonds_angstrom": {"Si141–F286": 1.78, "O162–Al197": 1.8, "Al197–F286": 1.84}, "broken_bonds_angstrom": {"O152–Al197": 3.84, "O159–Al221": 2.73, "Al197–O238": 3.26}}, {"eV_higher": 0.88, "net_spin_moment_mu_B": 0, "new_bonds_angstrom": {"Si141–F286": 1.63, "O155–Al197": 1.9, "O211–Al253": 1.96}, "broken_bonds_angstrom": {"O155–Al217": 2.82, "O159–Al221": 2.67, "Al197–O211": 3.19}}]}, "charge 0": {"HSE06": [{"eV_higher": 0.06, "net_spin_moment_mu_B": 1, "new_bonds_angstrom": {"Al197–F286": 1.7, "O211–Al253": 2.09}}], "r²SCAN": [{"eV_higher": 0.05, "net_spin_moment_mu_B": 1, "new_bonds_angstrom": {"Al197–F286": 1.71, "O211–Al253": 2.14}}, {"eV_higher": 0.41, "net_spin_moment_mu_B": 1, "new_bonds_angstrom": {"O162–Al197": 1.83, "Al197–F286": 1.71}, "broken_bonds_angstrom": {"O152–Al197": 3.85, "O159–Al221": 2.68, "Al197–O238": 3.21}}]}, "charge −1": {"r²SCAN": [{"eV_higher": 0.31, "net_spin_moment_mu_B": 0, "new_bonds_angstrom": {"Si141–F286": 1.63, "O162–Al197": 1.91, "O211–Al253": 1.88}, "broken_bonds_angstrom": {"O152–Al197": 4.71, "Al197–O211": 2.84, "Al197–O238": 3.18}}, {"eV_higher": 0.6, "net_spin_moment_mu_B": 0, "new_bonds_angstrom": {"Al197–F286": 1.69, "O211–Al253": 1.82, "Al234–O242": 1.99, "O250–Al277": 2.17}, "broken_bonds_angstrom": {"Al197–O211": 2.96}}]}}, "run_times": ["r²SCAN relaxation in our DFT code, 14 runs (284 to 285 atoms): 49 to 524 s each on 16 vCPUs (AMD EPYC, AMD EPYC 9755, AMD EPYC 9R45, Intel Xeon, Intel Xeon 6975P-C).", "search of the defect's forms with the learned potential PET-MAD, 6 runs (284 to 286 atoms): 289 to 501 s each on 16 vCPUs (AMD EPYC, Intel Xeon).", "r²SCAN single point with a search for lower states in our DFT code, 4 runs (284 to 285 atoms): 80 to 444 s each on 16 vCPUs (AMD EPYC, Intel Xeon).", "r²SCAN rough single points on the proposed forms in our DFT code, 14 runs (284 to 286 atoms): 51 to 170 s each on 16 vCPUs (AMD EPYC, Intel Xeon, Intel Xeon 6975P-C, Intel Xeon Platinum 8488C).", "relaxations with a learned potential, and not DFT, 14 runs (284 to 286 atoms): 6 to 17 s each on one shared H100.", "r²SCAN relaxation in our DFT code, 37 runs (284 to 286 atoms): 11 to 36 s each on one H100.", "HSE06 relaxation in our DFT code (285 atoms): 221 s on 16 vCPUs (AMD EPYC).", "HSE06 single point with a search for lower states in our DFT code (285 atoms): 33 s on one H200.", "HSE06 relaxation in our DFT code, 11 runs (284 to 286 atoms): 13 to 32 s each on one H100.", "HSE06 single point with a search for lower states in our DFT code, 7 runs (284 to 286 atoms): 29 to 50 s each on one H100.", "HISS single point with a search for lower states in our DFT code, 6 runs (284 to 285 atoms): 43 to 83 s each on one H100.", "HISS single point with a search for lower states in our DFT code (285 atoms): 75 s on one H200.", "TASK single point with a search for lower states in our DFT code, 6 runs (284 to 285 atoms): 11 to 18 s each on one H100.", "TASK single point with a search for lower states in our DFT code (285 atoms): 85 s on 16 vCPUs (AMD EPYC).", "r²SCAN single point with a search for lower states in our DFT code, 4 runs (285 to 286 atoms): 13 to 15 s each on one H100."]}